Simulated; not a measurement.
{"formula": "MgV4Rh5", "space_group": "P4/mmm", "property": "Bader charges", "method": {"name": "r²SCAN, with Bader's analysis of the density", "program": "our DFT code", "known_error": "In our tests on over 100 crystals, our DFT code's and VASP's mean charges of an element differed by 0.01 e in the median, and by about 0.3 e at most, in perchlorates, where our DFT code's match a calculation with all the electrons."}, "notes": ["Sites are numbered by element in the order of the structure's list, and are given only where an element's atoms differ by 0.05 e or more.", "A Bader charge is not an oxidation state: in a salt it's usually smaller, and in an alloy it also counts how the atoms share the space.", "Our own script averages the atoms' charges, and gives any maximum of the density on a bond between two like atoms of a non-metal or metalloid to those atoms.", "Electrons between the atoms, as in an electride, count as an atom's unless the density has a maximum there.", "The remaining notes are on the crystal's structure and ground state.", "r²SCAN can give a metal moments that are too large, or that the real one lacks, and can choose the wrong order."], "caution": "The crystal's structure or ground state is in some doubt; see the notes after the results.", "structure": {"cell": {"a": 2.805, "c": 17.651}, "sites": [["Mg", "1a", 0, 0, 0], ["V", "2g", 0, 0, 0.1993], ["V", "2g", 0, 0, 0.3999], ["Rh", "1d", 0.5, 0.5, 0.5], ["Rh", "2h", 0.5, 0.5, 0.1085], ["Rh", "2h", 0.5, 0.5, 0.3012]], "relaxed_in": "r²SCAN", "starting_structure": "a calculated one from the Alexandria database"}, "values": {"mean_charges_e": {"Mg": 1.56, "V": 1.13, "Rh": -1.22}, "charges_of_unlike_sites_e": {"Rh1": -1.11, "Rh2": -1.4, "Rh3": -1.09}, "mean_basin_volumes_Å3": {"Mg": 5.3, "V": 9.7, "Rh": 18.9}}, "ground_state": {"method": "r²SCAN", "program": "our DFT code", "energy_above_hull_meV_per_atom": 49, "magnetic_order": "antiferromagnetic", "kind_of_order_is_decided_in_this_method": false}, "notes_on_the_results": {"notes": ["The remaining notes are on the crystal's structure and ground state.", "The magnetic order is undecided, since the lowest states are too close to rank with confidence."]}, "run_times": {"this_property": ["Our DFT code, r²SCAN single point with Bader charges (10 atoms, 676 k-points, spin-polarised): 62 s on 16 vCPUs (AMD EPYC)."]}}